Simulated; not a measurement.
{"formula": "Ca2Pt3Zn", "space_group": "R-3m", "property": "phonon-limited electrical resistivity", "method": {"name": "Harmonic phonons and their coupling to the electrons by linear response in r²SCAN, without spin–orbit coupling, and then the Boltzmann equation, whose result our own script scales to the converged plasma energy", "program": "dft", "known_error": "In our tests it gave 0.35 to 1.6 times the measured resistivities of 37 compounds, and typically 0.85 times."}, "notes": ["The mesh of phonons stands for a supercell 12 Å wide. The electrons' smearing of 0.4 eV, with which the phonons were calculated, can hide a weak charge-density wave. For the sums over the Fermi surface, the phonons and their coupling were interpolated onto a much denser mesh.", "The resistivity that is given without an axis is the inverse of the conductivity's mean over directions, the mean free path is a mean too, and the plasma energy a root mean square.", "Spin–orbit coupling is left out, which may matter with Pt.", "In our tests on 20 superconductors, λ in r²SCAN was typically 1.5 times the value inferred from experiment."], "caution": "Some of these results are doubtful; see the notes after them.", "structure": {"cell": {"a": 5.56, "c": 12.343}, "sites": [["Ca", "6c", 0, 0, 0.3746], ["Pt", "9d", 0.5, 0, 0.5], ["Zn", "3a", 0, 0, 0]], "relaxed_in": "r²SCAN", "starting_structure": "a calculated one from the Alexandria database"}, "values": {"resistivity_300K_microohm_cm": 15, "resistivity_by_axis_300K_microohm_cm": {"a": 18, "c": 11}, "resistivity_rise_300K_percent_per_K": 0.35, "resistivity_77K_microohm_cm": 2.8, "resistivity_of_8nm_wire_along_best_of_three_axes_300K_microohm_cm": 27, "current_weighted_mean_free_path_300K_nm": 14, "drude_lifetime_300K_fs": 21, "electronic_thermal_conductivity_by_wiedemann_franz_300K_W_per_m_K": 49, "plasma_energy_eV": 4.0, "plasma_energy_by_axis_eV": {"a": 3.6, "c": 4.6}, "root_mean_square_fermi_speed_1e6_m_per_s": 0.61, "states_of_both_spins_at_fermi_level_per_eV_per_atom": 0.29, "electron_phonon_coupling_lambda": 0.2, "transport_electron_phonon_coupling": 0.2, "phonon_energy_below_which_half_of_the_transport_coupling_lies_meV": 12, "phonon_energy_below_which_half_of_the_resistivity_at_77K_lies_meV": 10}, "ground_state": {"method": "r²SCAN", "program": "dft", "energy_above_hull_meV_per_atom": 0, "magnetic_order": "none"}, "notes_on_the_results": {"notes": ["In μΩ cm, the resistivity is 1207 times the transport coupling, λ_tr, over the square of the plasma energy in eV, times 0.98 for how fully 300 K excites the phonons, and times 0.98 for the rest: the current favours the states that scatter least, and the bands change within kT of the Fermi level. The rise with temperature and the value at 77 K are by Ziman's formula, which at 77 K lay 10 to 80% above the full Boltzmann equation in our tests.", "The wire is a square one along c, the best of three directions at right angles, whose walls scatter every electron diffusely. Wires in other directions may differ: in our two tests on cubic metals, they gave up to 7% more in NiAl, and about twice as much in ReO₃.", "The mean free path isn't scaled to the converged plasma energy, and its convergence with the mesh for the Fermi surface wasn't checked. With an eighth of the points on the mesh for the Fermi surface, the resistivity comes out within 1%, and the wire's differs by 1%. The full mesh's density of states is within 3% of the converged one. The phonons' own mesh wasn't refined. At q = (0, 0, 1.5) and q = (0.5, 0, 0.5) in the reciprocal axes of the cell that is given, where a distortion would double the primitive cell, the phonons are merely interpolated, so an instability there could be missed."]}, "run_times": {"this_property": ["r²SCAN single point, 2 runs (6 atoms): 4 s (80 k-points) and 12 s (900 k-points) on 4 vCPUs (Intel Xeon).", "r²SCAN relaxation (6 atoms, 7×7×7 k-mesh, 4 steps): 10 s on 4 vCPUs (Intel Xeon).", "r²SCAN DFPT electron–phonon coupling with its ground state, Boltzmann resistivity and Eliashberg equations (6 atoms, 432 k-points, 16-point q-mesh, 8,192-point fine k- and q-mesh): 21 min on 60 vCPUs (Intel Xeon).", "Together these used 21 vCPU-hours."]}}